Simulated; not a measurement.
{"formula": "KTlMgBr6", "space_group": "P-31c", "property": "Bader charges", "method": {"name": "r²SCAN+rVV10, with Bader's analysis of the density", "program": "our DFT code", "known_error": "In our tests on over 100 crystals, our DFT code's and VASP's mean charges of an element differed by 0.01 e in the median, and by about 0.3 e at most, in perchlorates, where our DFT code's match a calculation with all the electrons."}, "notes": ["A Bader charge is not an oxidation state: in a salt it's usually smaller, and in an alloy it also counts how the atoms share the space.", "Our own script averages the atoms' charges, and gives any maximum of the density on a bond between two like atoms of a non-metal or metalloid to those atoms.", "The values leave out spin–orbit coupling.", "The remaining notes are on the crystal's structure and ground state.", "The gap of a halide in r²SCAN+rVV10 is typically 25 to 35% too narrow, by our tests.", "With spin–orbit coupling a gap in r²SCAN+rVV10 is usually too narrow, so it needn't be nearer the real one than the gap without."], "values": {"mean_charges_e": {"K": 0.86, "Tl": 1.18, "Mg": 1.71, "Br": -0.62}, "mean_basin_volumes_Å3": {"K": 22.0, "Tl": 19.5, "Mg": 5.9, "Br": 40.5}}, "structure": {"cell": {"a": 6.994, "c": 13.977}, "sites": [["K", "2b", 0, 0, 0], ["Tl", "2c", "1/3", "2/3", 0.25], ["Mg", "2d", "2/3", "1/3", 0.25], ["Br", "12i", 0.01, 0.3747, 0.6374]], "relaxed_in": "r²SCAN+rVV10", "starting_structure": "a calculated one from the Alexandria database"}, "ground_state": {"method": "r²SCAN+rVV10", "program": "our DFT code", "energy_above_hull_meV_per_atom": 23, "magnetic_order": "none"}, "run_times": {"this_property": ["Our DFT code, r²SCAN+rVV10 single point with Bader charges (18 atoms, 75 k-points): 11 s on 16 vCPUs (Intel Xeon)."]}}